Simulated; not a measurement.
{"formula": "MnPd5Cu4", "space_group": "P4/mmm", "property": "magnetocrystalline anisotropy and orbital moments", "method": {"name": "r²SCAN with spin–orbit coupling, in the projected form, by second variation, summed by tetrahedra", "program": "dft", "known_error": "On 20 ferromagnetic metals in our tests, given their measured structures and orders, it had the measured easy direction for 16 and the anisotropy constant within a factor of two for 10, but another order can reverse its sign. r²SCAN has no unique form for spins that can tilt. On 60 random magnets with small cells, in the DFT code but with smearing, older PAW data and coarser k-meshes, the spin–orbit part in its multicollinear form, which we trust less, differed from the projected form's by a median of 21%, and had the other sign for 6. In the projected form, second variation came within 10% of self-consistent runs for 56 of the 58 of those that had both."}, "notes": ["In the calculated order, spins are opposed in all of the Mn–Mn pairs at 3.01 Å and in none at 4.26 Å. The real crystal's pattern can be another.", "The anisotropy is for 0 K, and includes the dipolar energy. We haven't tested the orbital moments against measurements.", "The remaining notes are on the crystal's structure and ground state.", "r²SCAN can give a metal moments that are too large, or that the real one lacks, and can choose the wrong order."], "values": {"anisotropy_constant_MJ_per_m3": -0.11, "anisotropy_energy_meV_per_magnetic_atom": -0.092, "easy_plane_at_right_angles_to": "c", "direction_is_clear_of_the_k_point_error": true, "orbital_moments_μB": {"spins along c": {"Mn": 0.015}, "spins along a": {"Mn": 0.013}}}, "structure": {"cell": {"a": 3.009, "c": 14.95}, "sites": [["Mn", "1a", 0, 0, 0], ["Pd", "1d", 0.5, 0.5, 0.5], ["Pd", "2h", 0.5, 0.5, 0.1065], ["Pd", "2h", 0.5, 0.5, 0.3036], ["Cu", "2g", 0, 0, 0.2071], ["Cu", "2g", 0, 0, 0.4021]], "relaxed_in": "r²SCAN", "starting_structure": "a calculated one from the Alexandria database"}, "ground_state": {"method": "r²SCAN", "program": "dft", "energy_above_hull_meV_per_atom": 9, "magnetic_order": "antiferromagnetic"}, "notes_on_the_results": {"notes": ["Spin–orbit coupling is added to the collinear state by second variation. In r²SCAN the spin moments within atomic spheres are Mn ±4.14 μB.", "The spins lie in the plane at right angles to c. Along c they cost 0.092 meV per magnetic atom more, so K = −0.109 MJ/m³, to within about 0.006 from the k-points and how they are summed.", "In meV per magnetic atom, the energy along a less that along c is made of −0.159 from spin–orbit coupling in second variation with smearing, −0.006 from removing the smearing and +0.073 from the dipolar fields between the atoms (without a sample's shape). Half the change in each element's spin–orbit energy is Mn −0.035, Pd −0.089, Cu −0.028. That splits what two elements cause together equally between them, and would add up to the first part if second order were exact.", "Orbital moments are means over a site's atoms, projected on orthogonalised (Löwdin) atomic orbitals, in second variation, and positive where parallel to the atom's spin.", "The dipolar part is summed over the spin density of the run without spin–orbit coupling. It leaves out each atom's field on itself, taking an atom to be all the points that lie nearest to it.", "In its projected form, r²SCAN sees the spin density only along the direction that is being tested, so a tilt of the spins away from that direction has no exchange field.", "The finest k-mesh has 1,152 points. The directions' energies are summed on it by tetrahedra, which have no smearing but converge more slowly with the k-mesh. The density, the spin and orbital moments and the elements' shares have a Gaussian smearing of 0.1 eV. The PAW data and the cutoff, of 528 eV, are the defaults of the DFT code."]}, "run_times": {"this_property": ["r²SCAN single point (20 atoms, 144 k-points, spin-polarised): 37 s on 8 vCPUs (Intel Xeon).", "NumPy and SciPy, dipolar sum over the spin density: 12 s on 8 vCPUs (Intel Xeon).", "r²SCAN single point with force-theorem magnetic anisotropy, continued from the converged state (20 atoms, 144 k-points, 1,152-point k-mesh for the non-self-consistent bands, spin-polarised): 6.2 min on 8 vCPUs (Intel Xeon).", "Together these used 56 vCPU-minutes."]}}